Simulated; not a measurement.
{"formula": "Rb3TiBr7", "space_group": "Cm", "property": "relaxed structure and formation energy", "method": {"name": "r²SCAN+rVV10", "program": "dft"}, "notes": ["A learned potential took the relaxation's first steps, and DFT finished it. No distortion of lower symmetry was looked for, except any that an order of spins or orbitals brings, so the crystal may be unstable against one.", "The hull is built from a list of measured and predicted phases of these elements, in the same method. Most of those were relaxed by a learned potential and then loosely by DFT, which in a few left the potential's cell as it was.", "In our tests the cohesive energies of 22 transition metals missed by 0.4 eV per atom on average, and a compound carries its elements' errors in proportion.", "A label such as Rb1 counts that element's sites, in the structure's order.", "The formation energy is relative to bcc Rb, ω-Ti (lower in r²SCAN+rVV10 than its usual form) and solid Br₂.", "Our list of phases has no other structure of this formula, so none was compared.", "The gap of a halide in r²SCAN+rVV10 is typically 25 to 35% too narrow, by our tests."], "structure": {"cell": {"a": 9.337, "b": 10.018, "c": 8.841, "beta": 108.59}, "sites": [["Rb", "2a", 0, 0, 0], ["Rb", "4b", 0.0766, 0.2669, 0.5374], ["Ti", "2a", 0.4897, 0, 0.0536], ["Br", "2a", 0.363, 0, 0.2777], ["Br", "2a", 0.6065, 0, 0.8344], ["Br", "2a", 0.8809, 0, 0.5998], ["Br", "4b", 0.1667, 0.3232, 0.1989], ["Br", "4b", 0.3068, 0.1749, 0.9048]], "relaxed_in": "r²SCAN+rVV10", "before_relaxation": {"source": "a calculated one from the Alexandria database", "space_group": "Cm", "cell": {"a": 9.88, "b": 10.155, "c": 9.026, "beta": 108.02}, "sites": [["Rb", "2a", 0, 0, 0], ["Rb", "4b", 0.074, 0.2716, 0.5568], ["Ti", "2a", 0.4802, 0, 0.0679], ["Br", "2a", 0.3575, 0, 0.2865], ["Br", "2a", 0.6015, 0, 0.8566], ["Br", "2a", 0.8802, 0, 0.6036], ["Br", "4b", 0.1435, 0.3219, 0.2084], ["Br", "4b", 0.3057, 0.1727, 0.9178]]}}, "values": {"formation_energy_eV_per_atom": -1.675, "energy_above_hull_meV_per_atom": 84, "cohesive_energy_eV_per_atom": 3.29, "band_gap_eV": 1.75, "gap_is_direct": true, "least_direct_gap_eV": 1.75, "density_g_per_cm3": 3.66, "volume_Å3_per_atom": 35.63, "magnetic_order": "none", "dimensions_of_bonding": 3, "is_polar": true, "nearest_neighbours_Å": {"Ti–Br": 2.48, "Rb–Br": 3.35}, "neighbours": {"Rb1": "9 Br at 3.35 to 3.78 Å [2 more Br at 4.41 Å]", "Rb2": "7 Br (6 at 3.38 to 3.58 and 1 at 4.14 Å) [2 more Br at 4.74 to 4.85 Å]", "Ti": "6 Br (2 at 2.48, 3 at 2.51 and 1 at 2.61 Å) [TiBr₆ octahedron]", "Br1, Br2 and Br5": "1 Ti at 2.51 to 2.61 Å and 3 Rb at 3.40 to 3.69 Å", "Br3": "5 Rb (1 at 3.35, 2 at 3.38 and 2 at 3.58 Å)", "Br4": "1 Ti at 2.48 Å and 3 Rb (1 at 3.40, 1 at 3.78 and 1 at 4.14 Å)"}, "lowest_mixture_of_other_formulas": [{"formula": "Rb2TiBr6", "space_group": "Fm-3m", "share_of_atoms": 0.818, "formation_energy_eV_per_atom": -1.71, "structure_is_by_analogy": true}, {"formula": "RbBr", "space_group": "Pm-3m", "share_of_atoms": 0.182, "formation_energy_eV_per_atom": -1.985, "structure_is_from": "the Materials Project"}], "energy_above_that_mixture_meV_per_atom": 84}, "notes_on_the_results": {"notes": ["The RbBr in the mixture lies 3 meV per atom below its usual form, which is in space group Fm-3m (COD 9009737).", "No moments survive from a start with parallel spins.", "The band gap is direct, at Γ."], "on_the_method": {"known_error": "On compounds with a large volume per atom in our tests, it missed measured formation enthalpies by 0.06 eV per atom and volumes by 1.7% on average. Its competing phases and elements may have used any of our builds. Put on one zero, their energies agreed within 0.13 meV per atom in nine of ten, but about one magnetic run in fifty ended in another state."}}, "run_times": {"relaxation_and_ground_state": ["The learned potential PET-MAD, first guess at the structure, which DFT may not use (11 atoms): 12 s on 4 vCPUs (AMD EPYC).", "r²SCAN+rVV10 single point (11 atoms, 30 k-points, spin-polarised): 23 s on 4 vCPUs (Intel Xeon).", "r²SCAN+rVV10 relaxation, 2 runs (11 atoms): 11 s (96 k-points, 2 steps) and 18 s (30 k-points, 7 steps) on 16 vCPUs (Intel Xeon).", "r²SCAN+rVV10 single point with band energies (11 atoms, 30 k-points, bands at 44 k-points): 19 s on 16 vCPUs (Intel Xeon).", "r²SCAN+rVV10 single point with band energies (11 atoms, 30 k-points, bands at 21 k-points): 17 s on 4 vCPUs (Intel Xeon).", "Together these used 16 vCPU-minutes."]}}